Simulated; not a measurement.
{"step": "star-C4* → CCC* + C*", "abbreviations": {"star-C4": "three bare carbon atoms around a fourth, C4"}, "face": "C54-TiSi₂(111)", "about": "Part of a survey of atoms and small clusters of C, B, Si and P, some with N or O, which a precursor or co-reactant might leave in the thermal atomic layer deposition of TiSi2 on itself. The slab was cut from the crystal at rev-vdW-DF2's lattice (a = 4.805, b = 8.267, c = 8.541 Å), and is 6.9 Å thick, with its lowest 42% of atoms held and Si outermost. In rev-vdW-DF2 it had the lowest surface energy of 26 endings of 9 low-index faces that aren't polar, each in its smallest cell, at chemical potentials midway between those of the film's equilibria with its two neighbouring solids. In rev-vdW-DF2's tests of this slab with Cl, CO and an adatom, a finer k-mesh than the energies' moved an energy of adsorption by up to 0.01 eV (1.1%), a wider cell (where the site was the same) by 0.006 eV (0.5%), and more held layers by 0.04 eV (3.5%), where the percentages are of those energies' mean size. The film is taken to be this form of the crystal, though it may grow in another, or be amorphous.", "method": "Plane-wave PAW DFT in our DFT code. rev-vdW-DF2 made the structures and vibrations, from starts that learned potentials proposed, and r²SCAN+rVV10, optB88-vdW and RPBE are single points on those structures. optB88-vdW is close kin to rev-vdW-DF2, so their agreement shows little, and RPBE has no dispersion, so it binds large fragments too weakly. A star marks what is adsorbed. Each fragment is alone in its cell on a clean face, where a film that grows is crowded and rough. Energies are electronic, with no zero-point energy unless they say so. The slab is Ti24Si48, with its lowest 30 atoms held, in a cell of 1.36 nm² by 20 Å, with a dipole correction. Its k-mesh is 2×2 shifted for structures and 3×3 for energies, which are extrapolated from a Gaussian smearing of 0.2 eV. Each energy had a search for lower electronic states. rev-vdW-DF2's also tested for a magnet, and the other methods have spin only where it found one. Wavenumbers are with the slab held still, so by the reduced mass the stretch of a bond to one of its atoms is too low, by up to about half where that atom is much the lighter. Reactants and products are each at their lowest found, and apart, from runs that aren't among those timed here. Atoms count as bonded within 1.22 times the sum of their covalent radii plus 0.1 Å, and hollows of different stacking aren't told apart.", "search": "The learned potential PET-MAD began 18 scans and 40 guesses with the bonds half made, and refined the lowest, which it also tried at 24 other places. Another learned potential climbed from 32 copies of the lowest tops. DFT tried 1 of the lowest paths, and a lower one may exist. Moves between sites and conformers are taken to be faster than the step. One calculator jumped between all these structures, which is the likely cause of any warning on its trajectory's energy.", "known_errors": ["Against 15 barriers of small molecules on Ru, Rh, Ir and NiAl, derived from measurements (three are those of functionals that match molecular beams, one of them RPBE), the mean absolute error was 0.41 eV (46% of the mean size) in rev-vdW-DF2, 0.50 (55%) in r²SCAN+rVV10, 0.35 (39%) in optB88-vdW and 0.16 (18%) in RPBE. On average rev-vdW-DF2 put the 7 from the gas 0.56 eV (77%) too low, the 5 splittings on the surface 0.29 eV (31%) too low and the 3 recombinations 0.28 eV (22%) too high. In rev-vdW-DF2, 29 differences between them of over 0.2 eV (0.87 on average) were 58% off, and 86% had the right sign. So rev-vdW-DF2 missed our pass mark (0.2 eV and 25%, with differences under 50% off and 85% right in sign). RPBE met it. Trends between faces are barely tested. No measured case had a halogen, a precursor or a large ligand, or was on Mo or a silicide.", "No measured case had B, Si, P, a bare cluster or a C–C scission, and the error in an energy of formation grows with each atom.", "A random 162 steps were searched again on PET-MAD alone, about three times as hard and from another seed. In rev-vdW-DF2 its top was over 0.1 eV lower (about 14% of a typical barrier) in 24, and that much higher in 11. Only 10 of the lower ones were converged saddles that lead to the products, and those were at most 0.5 eV lower.", "As a test of the program alone, VASP made r²SCAN+rVV10 single points on the same structures for 1099 steps of smaller fragments without spin. Its barriers differed from our DFT code's by a mean 0.004 eV (0.6% of their mean size), and by at most 0.03."], "outcome": "The top is a saddle that was converged on DFT's forces, with a negative curvature along its mode. DFT relaxations from its two sides gave the structures before and after it. Those could stop at 0.05 eV/Å, so either may be a shelf and no true minimum.", "top_above_the_reactants_eV": {"rev-vdW-DF2": 0.99, "r²SCAN+rVV10": 1.14, "optB88-vdW": 0.78, "RPBE": 1.04, "range": "0.36 eV, 36% of their mean size (0.36 eV without RPBE)"}, "reaction_energy_eV": {"rev-vdW-DF2": -0.11, "r²SCAN+rVV10": 0.1, "optB88-vdW": -0.24, "RPBE": -0.01, "range": "0.34 eV, 296% of their mean size (0.34 eV without RPBE)", "signs": "differ"}, "rates": {"about": "By transition-state theory, at kT/h over the highest in free energy of the top and the two sides, with no tunnelling, diffusion or count of equivalent paths. Where two fragments meet, a constant is per site, and is to be multiplied by both coverages. The adsorbate's atoms vibrate harmonically on a rigid slab, with imaginary modes and those under 50 cm⁻¹ raised to that, which understates the entropy of what is loosely bound.", "°C": [200, 300, 400], "forward": {"rev-vdW-DF2_zero_point_change_to_the_top_eV": -0.05, "rev-vdW-DF2_prefactor_over_the_top_at_300_°C_per_s": "1.4e+13", "log10_rate_constant_per_s": {"rev-vdW-DF2": [3.1, 4.9, 6.2], "r²SCAN+rVV10": [1.5, 3.6, 5.1], "optB88-vdW": [5.3, 6.8, 7.8], "RPBE": [2.6, 4.5, 5.8], "range": [3.8, 3.2, 2.7], "range_without_RPBE": [3.8, 3.2, 2.7]}}, "backward": {"rev-vdW-DF2_zero_point_change_to_the_top_eV": -0.01, "rev-vdW-DF2_prefactor_over_the_top_at_300_°C_per_s": "1.0e+13", "log10_rate_constant_per_s": {"rev-vdW-DF2": [1.4, 3.5, 4.9], "r²SCAN+rVV10": [1.9, 3.9, 5.3], "optB88-vdW": [2.2, 4.1, 5.5], "RPBE": [1.9, 3.8, 5.2], "range": [0.8, 0.6, 0.6], "range_without_RPBE": [0.8, 0.6, 0.6]}}}, "in_rev-vdW-DF2": {"apart": {"star-C4*": "C to 2 Si and 2 Ti (×2); C to 1 Ti; C to 1 Si and 2 Ti", "C*": "C to 3 Si and 2 Ti", "CCC*": "C to 2 Si and 2 Ti; C to 1 Si and 2 Ti; C to 1 Si and 3 Ti"}, "along_the_path": {"before": {"eV_against_the_top_on_the_structures_mesh": -0.68, "parting_C2–C3_Å": 1.49, "bonded": "C to 1 Si and 3 Ti; C to 2 Ti; C to 2 Si and 2 Ti; C to 1 Si and 1 Ti"}, "top": {"eV_against_the_top_on_the_structures_mesh": 0.0, "parting_C2–C3_Å": 2.12, "bonded": "C to 1 Si and 3 Ti; C to 2 Ti; C to 2 Si and 2 Ti; C to 1 Si and 1 Ti"}, "after": {"eV_against_the_top_on_the_structures_mesh": -0.22, "parting_C2–C3_Å": 2.71, "bonded": "C to 1 Si and 3 Ti; C to 1 Ti; C to 2 Si and 2 Ti; C to 1 Si and 1 Ti"}}, "at_the_top": {"bonds_to_the_slab_Å": {"C1–Si(s)": [1.83], "C1–Ti(s)": [2.21, 2.24, 2.45], "C2–Ti(s)": [2.29, 2.49], "C3–Si(s)": [1.82, 1.85], "C3–Ti(s)": [2.18, 2.25], "C4–Si(s)": [1.79], "C4–Ti(s)": [2.11]}, "own_bonds_Å": {"C1–C2": 1.37, "C2–C4": 1.35}, "bader_charge_e": -4.66, "bader_charges_e": {"C1": -1.28, "C2": -0.25, "C3": -2.05, "C4": -1.08}, "work_function_eV": {"clean": 4.68, "with_it": 4.74}, "d_band_centre_of_the_bonded_atoms_when_clean_eV": 1.11, "largest_move_of_a_slab_atom_Å": 0.93, "wavenumbers_cm-1": "381i 264 311 365 395 472 539 556 671 821 1146 1516", "structure_Å": "C1 0.00 0.00 -0.22; C2 -0.11 -1.21 0.42; C3 -2.14 -1.64 0.03; C4 0.68 -2.23 0.83; Ti(s) -1.11 -0.98 -1.85; Ti(s) -1.01 1.88 -0.90; Ti(s) 1.73 -1.61 -0.89; Si(s) 1.48 1.08 -0.28; Ti(s) -4.04 -1.78 -1.03; Si(s) -2.05 -3.36 -0.54; Si(s) -2.67 0.11 0.27; Si(s) 0.57 -3.92 0.26"}}, "notes_on_the_results": {"doubts": ["C* moves an atom of the slab by 1.31 Å, so it doesn't simply lie on the face as that was cut.", "CCC* moves an atom of the slab by 0.86 Å, so it doesn't simply lie on the face as that was cut.", "The top moves an atom of the slab by 0.93 Å, so it doesn't simply lie on the face as that was cut."]}, "run_times": ["a search for a fragment's poses with the learned potential PET-MAD (76 atoms): 707 s on 16 vCPUs (Intel Xeon).", "a search for a step's saddles with the learned potential PET-MAD (76 atoms): 649 s on 16 vCPUs (AMD EPYC).", "rev-vdW-DF2 search for a saddle and its ends in our DFT code, with the learned potential PET-MAD choosing the steps (76 atoms): 202 s on 16 vCPUs (AMD EPYC).", "rev-vdW-DF2 relaxation of a slab in our DFT code (72 atoms): 25 s on 16 vCPUs (AMD EPYC).", "rev-vdW-DF2 single point on a slab in our DFT code, with a search for lower electronic states, 3 runs (72 to 76 atoms): 29 to 381 s each on 16 vCPUs (AMD EPYC, Intel Xeon).", "r²SCAN+rVV10 single point on a slab in our DFT code, with a search for lower electronic states, 2 runs (72 to 76 atoms): 90 to 106 s each on 16 vCPUs (AMD EPYC).", "optB88-vdW single point on a slab in our DFT code, with a search for lower electronic states, 2 runs (72 to 76 atoms): 30 to 35 s each on 16 vCPUs (AMD EPYC).", "RPBE single point on a slab in our DFT code, with a search for lower electronic states, 2 runs (72 to 76 atoms): 27 to 31 s each on 16 vCPUs (AMD EPYC, Intel Xeon).", "searches for saddles and their ends with a learned potential, and not DFT (76 atoms): 27 s on one shared H100.", "rev-vdW-DF2 force constants of an adsorbate by finite differences in our DFT code (76 atoms): 628 s on 16 vCPUs (Intel Xeon)."]}